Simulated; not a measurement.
{"material": "amorphous SiO₂/largely crystalline HfO₂ with an oxide layer of 50% Cs and 50% Tl", "family": "dipole layers between amorphous silica and largely crystalline hafnia", "design": {"dopant": "Tl", "codopant": "Cs", "share": 50}, "added_cations_1e14_per_cm2": {"Cs": 3.63, "Tl": 3.63}, "method": "Learned potentials made this structure. NEP89 quenched the two films, and PET-MAD relaxed them, and then, with every mass set to 25 u, melted the middle of the stack at 5000 K, held it at 3200 K for 4.5 ps, cooled it to 1400 K in 9 ps and then to 100 K, and relaxed it. r²SCAN at 500 eV (PAW, Γ point, dipole correction) then relaxed it for up to 12 steps, towards 0.12 eV/Å. Atoms tagged 0 stayed where the potentials put them, and those tagged 2 moved as one body. The undoped stacks' and crystalline oxides' values were calculated beforehand in the DFT code, with the same PAW files. A threshold shift is the vacuum step of a blank, which is the same stack with a layer of HfO₂, less this stack's.", "check_against_measurements": "This method missed its check: for six elements, differences between mean shifts were 0.32 V off, where 0.25 was allowed and predicting no change gives 0.44. That supports a large change's direction, and not its size. The other quantities are unchecked. No measured shift was compared for Cs. No measured shift was compared for Tl.", "limits": "There is no silicon channel, gate metal or fixed charge, and the layer was put at the interface by hand. The potentials have no explicit long-range electrostatics. PET-MAD's energies favour large dipoles more than r²SCAN's do, so it probably exaggerates differences between layers. The slab's free faces can set its gap. The melt's height is fixed by an assumed volume for each oxide, which the added thickness mostly repeats.", "note": "This is one small glass. Its step scatters from glass to glass by 0.6 to 1.2 V, depending on the layer, so only the mean of many is a prediction. A state's shares are as the DFT code divides it among the atoms, and another division would give other shares.", "zero_of_the_shifts": "The blank only adds HfO₂ to HfO₂, which should shift nothing, yet its vacuum step lies 0.26 ± 0.05 V from that of the stack with no layer, for an unknown cause. So the zero of these shifts is unsure by about that much, and those from the blank were mostly more negative than the measured ones.", "threshold_shift_of_all_cells_V": {"mean": -1.722, "standard_error": 0.103, "cells": 122, "mean_from_the_stack_with_no_layer": -1.457}, "r2SCAN": {"vacuum_step_hafnia_less_silica_eV": 2.419, "slab_gap_eV": 1.488, "highest_filled_state_shares": {"Si": 0.0, "O": 0.65, "Hf": 0.03, "Cs": 0.01, "Tl": 0.31}, "lowest_empty_state_shares": {"Si": 0.3, "O": 0.69, "Hf": 0.0, "Cs": 0.01, "Tl": 0.01}, "threshold_shift_V": -4.44, "largest_force_left_eV_per_angstrom": 3.267, "dopants": {"Cs": {"effective_coordination_number": 6.33, "oxygen_bond_angstrom": 3.095, "share_of_its_oxygens_on_Si": 0.33, "share_of_its_oxygens_on_Hf": 0.76}, "Tl": {"effective_coordination_number": 3.39, "oxygen_bond_angstrom": 2.537, "share_of_its_oxygens_on_Si": 0.08, "share_of_its_oxygens_on_Hf": 0.92}}, "Si_O_Si_bridges": 45, "oxygens_on_one_Si": 4, "O_O_bonds": 0}, "structure_from_the_learned_potentials": {"cell_angstrom": [10.5, 10.5, 30.0], "elements": "Si O O Si O O Si O O O O O O O O O O O Si Si O Si O O O O Si Si O O Si O O Si Si O Si O Si Si O O O O Si Si O O O O O O O Si Si O O O Si Si Si O O Si O O O Si O O O Si O Hf Hf O Hf O O O Hf O O Hf O O O O O O Hf Hf Hf O O O O Hf O Hf Hf O O Hf Hf O O Hf O Hf Hf O Hf O Hf O Hf O O O O O Hf O O Hf O O O Hf O O O O O O O O O O O Hf O Hf Cs Tl O Cs Tl Tl O Tl O Cs Cs O", "tags": "110110010111001001101111011001000100010100000111100100100011011010001010111222122112212221121211222211121221122221121111221122121121211221221112111111111111", "positions_angstrom": [[1.974, 8.485, 13.108], [3.517, 6.654, 9.97], [6.627, 9.704, 5.542], [8.729, 0.483, 10.409], [8.425, 6.616, 11.988], [6.718, 4.893, 7.736], [4.509, 2.993, 8.449], [5.894, 2.923, 9.309], [7.6, 8.615, 7.834], [6.584, 0.409, 13.843], [5.509, 6.222, 11.708], [7.259, 0.034, 9.758], [5.556, 5.339, 5.399], [1.045, 4.351, 6.06], [3.867, 9.962, 10.104], [8.348, 3.036, 8.399], [1.243, 9.675, 5.673], [7.394, 4.989, 10.192], [1.486, 4.271, 12.272], [0.204, 8.68, 6.449], [3.146, 7.489, 12.488], [7.12, 1.352, 12.753], [2.341, 9.978, 12.406], [0.422, 8.0, 12.612], [4.457, 6.346, 7.518], [6.741, 2.784, 12.345], [3.812, 6.313, 11.551], [7.862, 9.688, 6.619], [9.864, 2.401, 6.362], [0.894, 3.506, 10.921], [4.021, 10.445, 8.559], [7.293, 3.114, 5.951], [2.915, 6.08, 5.426], [0.795, 2.34, 9.858], [3.371, 5.82, 8.581], [4.822, 3.277, 6.87], [7.117, 3.914, 8.98], [9.203, 9.339, 10.034], [1.555, 5.878, 6.315], [7.044, 6.324, 11.065], [3.652, 4.265, 8.998], [3.831, 10.454, 5.438], [1.917, 5.953, 7.896], [3.85, 1.557, 8.648], [6.113, 4.17, 6.397], [2.408, 10.25, 10.814], [6.956, 7.74, 10.198], [0.333, 5.465, 12.356], [8.458, 0.724, 11.964], [1.891, 1.73, 6.291], [5.171, 9.845, 7.577], [1.858, 1.192, 10.337], [8.015, 0.734, 7.107], [0.844, 2.901, 6.796], [10.1, 6.777, 11.838], [9.223, 9.119, 5.941], [2.683, 10.059, 7.723], [0.941, 3.118, 8.409], [0.146, 8.513, 9.586], [7.576, 8.954, 9.402], [2.395, 0.167, 6.236], [2.983, 4.965, 11.929], [1.536, 3.353, 13.526], [8.362, 2.306, 6.928], [1.415, 9.107, 10.278], [4.749, 7.971, 5.519], [0.517, 7.113, 6.058], [4.431, 6.442, 5.904], [10.3, 7.066, 10.196], [0.293, 8.938, 8.056], [9.876, 1.434, 9.853], [5.069, 9.499, 5.978], [2.01, 8.774, 14.676], [7.151, 2.151, 17.402], [8.876, 3.904, 19.461], [3.728, 9.062, 22.782], [4.846, 7.314, 23.071], [6.211, 0.311, 24.543], [0.134, 2.402, 18.772], [3.727, 5.568, 22.782], [4.844, 0.313, 23.068], [10.376, 5.315, 18.833], [6.237, 3.471, 16.154], [7.509, 9.056, 24.171], [3.728, 2.065, 22.78], [10.255, 7.316, 20.992], [8.979, 5.56, 22.782], [6.255, 2.057, 22.584], [8.653, 0.307, 24.593], [10.038, 9.134, 18.935], [6.086, 5.291, 20.416], [2.261, 9.061, 24.175], [0.977, 5.595, 20.479], [3.404, 3.815, 24.594], [2.214, 7.156, 20.274], [4.944, 3.706, 20.962], [8.653, 3.805, 24.592], [4.843, 3.816, 23.068], [8.658, 7.309, 24.599], [7.506, 2.056, 24.169], [4.139, 0.111, 18.983], [6.262, 3.563, 18.837], [8.473, 3.792, 17.416], [2.258, 2.063, 24.17], [2.222, 9.233, 16.745], [0.962, 3.813, 24.544], [8.98, 9.056, 22.782], [0.903, 8.914, 20.387], [7.689, 5.722, 19.132], [10.097, 7.308, 23.074], [10.093, 3.808, 23.069], [1.009, 9.052, 22.591], [7.508, 5.558, 24.171], [0.245, 0.38, 20.752], [3.838, 7.377, 19.043], [3.41, 7.315, 24.601], [1.295, 2.291, 20.456], [5.059, 8.839, 18.743], [5.069, 5.832, 18.465], [5.107, 0.52, 20.856], [6.257, 9.055, 22.587], [6.216, 7.309, 24.545], [6.285, 2.183, 20.431], [3.684, 10.462, 16.889], [6.212, 3.812, 24.543], [2.258, 5.564, 24.174], [7.371, 6.305, 16.023], [1.005, 2.057, 22.586], [10.292, 3.814, 20.994], [9.879, 0.544, 18.301], [6.256, 5.558, 22.586], [5.725, 1.193, 18.399], [1.006, 5.557, 22.589], [2.234, 4.097, 20.141], [8.473, 0.746, 16.888], [3.404, 0.314, 24.593], [8.978, 2.056, 22.779], [2.418, 9.355, 19.047], [0.967, 7.308, 24.55], [0.962, 0.313, 24.544], [8.142, 1.802, 19.373], [6.682, 5.12, 17.365], [7.564, 3.844, 20.986], [10.094, 0.307, 23.069], [7.462, 8.754, 20.152], [8.018, 4.525, 14.432], [5.011, 6.97, 20.863], [6.152, 8.957, 15.885], [3.564, 3.562, 18.142], [9.666, 7.15, 17.265], [0.707, 0.043, 16.926], [0.516, 4.021, 16.786], [2.824, 1.534, 19.536], [10.448, 1.025, 14.345], [4.028, 2.181, 14.484], [2.797, 7.404, 17.303]]}, "structure_after_r2SCAN": {"cell_angstrom": [10.5, 10.5, 30.0], "elements": "Si O O Si O O Si O O O O O O O O O O O Si Si O Si O O O O Si Si O O Si O O Si Si O Si O Si Si O O O O Si Si O O O O O O O Si Si O O O Si Si Si O O Si O O O Si O O O Si O Hf Hf O Hf O O O Hf O O Hf O O O O O O Hf Hf Hf O O O O Hf O Hf Hf O O Hf Hf O O Hf O Hf Hf O Hf O Hf O Hf O O O O O Hf O O Hf O O O Hf O O O O O O O O O O O Hf O Hf Cs Tl O Cs Tl Tl O Tl O Cs Cs O", "tags": "110110010111001001101111011001000100010100000111100100100011011010001010111222122112212221121211222211121221122221121111221122121121211221221112111111111111", "positions_angstrom": [[2.03, 8.351, 13.032], [3.572, 6.655, 9.939], [6.627, 9.704, 5.542], [8.744, 0.462, 10.553], [8.485, 6.566, 11.956], [6.718, 4.893, 7.736], [4.509, 2.993, 8.449], [5.896, 2.925, 9.29], [7.6, 8.615, 7.834], [7.548, 0.976, 14.646], [5.563, 6.172, 11.664], [7.322, -0.003, 9.813], [5.556, 5.339, 5.399], [1.045, 4.351, 6.06], [3.897, 9.953, 10.088], [8.348, 3.036, 8.399], [1.243, 9.675, 5.673], [7.442, 4.953, 10.188], [1.568, 4.202, 12.212], [0.204, 8.68, 6.449], [3.219, 7.412, 12.402], [7.549, 1.578, 13.155], [2.396, 9.868, 12.365], [0.465, 7.953, 12.496], [4.457, 6.346, 7.518], [6.586, 2.392, 12.267], [3.878, 6.24, 11.505], [7.862, 9.688, 6.619], [9.864, 2.401, 6.362], [0.919, 3.482, 10.865], [4.021, 10.445, 8.559], [7.293, 3.114, 5.951], [2.915, 6.08, 5.426], [0.776, 2.29, 9.852], [3.371, 5.82, 8.581], [4.822, 3.277, 6.87], [7.117, 3.914, 8.98], [9.255, 9.305, 10.067], [1.555, 5.878, 6.315], [7.1, 6.289, 11.066], [3.652, 4.265, 8.998], [3.831, 10.454, 5.438], [1.917, 5.953, 7.896], [3.85, 1.557, 8.648], [6.113, 4.17, 6.397], [2.426, 10.187, 10.793], [7.017, 7.692, 10.176], [0.425, 5.415, 12.303], [8.572, 0.623, 12.114], [1.891, 1.73, 6.291], [5.171, 9.845, 7.577], [1.816, 1.106, 10.302], [8.015, 0.734, 7.107], [0.844, 2.901, 6.796], [10.152, 6.703, 11.793], [9.223, 9.119, 5.941], [2.683, 10.059, 7.723], [0.941, 3.118, 8.409], [0.178, 8.466, 9.586], [7.636, 8.93, 9.42], [2.395, 0.167, 6.236], [3.049, 4.889, 11.818], [1.655, 3.235, 13.416], [8.362, 2.306, 6.928], [1.502, 9.01, 10.208], [4.749, 7.971, 5.519], [0.517, 7.113, 6.058], [4.431, 6.442, 5.904], [10.316, 7.0, 10.134], [0.293, 8.938, 8.056], [9.825, 1.439, 9.885], [5.069, 9.499, 5.978], [2.059, 8.493, 14.584], [7.838, 1.555, 16.641], [9.583, 3.337, 18.797], [4.448, 8.536, 22.178], [5.565, 6.787, 22.466], [6.93, -0.216, 23.939], [0.775, 1.943, 18.292], [4.446, 5.041, 22.178], [5.563, -0.214, 22.464], [11.106, 4.76, 18.207], [6.793, 3.096, 15.604], [8.229, 8.53, 23.567], [4.448, 1.538, 22.176], [10.959, 6.798, 20.368], [9.698, 5.033, 22.178], [6.974, 1.53, 21.98], [9.373, -0.22, 23.989], [11.174, 8.494, 18.086], [6.877, 4.796, 19.844], [2.98, 8.534, 23.571], [1.661, 5.061, 19.886], [4.124, 3.288, 23.99], [2.948, 6.589, 19.708], [5.701, 3.209, 20.29], [9.373, 3.279, 23.988], [5.562, 3.289, 22.464], [9.378, 6.782, 23.995], [8.225, 1.53, 23.565], [4.941, -0.381, 18.462], [7.185, 3.07, 18.204], [9.212, 3.144, 16.668], [2.977, 1.536, 23.566], [2.688, 8.87, 16.581], [1.681, 3.287, 23.94], [9.699, 8.53, 22.177], [1.688, 8.329, 19.848], [8.455, 5.226, 18.499], [10.817, 6.782, 22.47], [10.813, 3.282, 22.465], [1.728, 8.525, 21.987], [8.228, 5.031, 23.567], [0.842, -0.209, 20.098], [4.597, 6.898, 18.488], [4.129, 6.789, 23.997], [2.005, 1.794, 19.897], [5.859, 8.344, 18.111], [5.81, 5.354, 17.858], [5.908, -0.001, 20.252], [6.976, 8.528, 21.983], [6.936, 6.782, 23.94], [7.074, 1.688, 19.829], [4.278, 9.912, 16.383], [6.931, 3.285, 23.938], [2.977, 5.037, 23.57], [8.149, 5.656, 15.274], [1.724, 1.53, 21.982], [10.966, 3.328, 20.398], [10.57, 0.027, 17.931], [6.975, 5.032, 21.982], [6.379, 0.804, 17.76], [1.726, 5.03, 21.984], [2.938, 3.559, 19.628], [9.136, -0.036, 16.556], [4.123, -0.212, 23.989], [9.697, 1.529, 22.174], [3.305, 8.839, 18.699], [1.686, 6.781, 23.945], [1.682, -0.214, 23.94], [8.838, 1.243, 18.776], [7.379, 4.619, 16.794], [8.321, 3.333, 20.401], [10.813, -0.219, 22.465], [8.298, 8.273, 19.515], [8.62, 3.901, 14.078], [5.772, 6.475, 20.262], [6.8, 8.439, 15.37], [4.355, 3.032, 17.72], [10.568, 6.491, 16.61], [1.484, 0.021, 16.585], [1.43, 3.38, 16.304], [3.518, 0.975, 19.012], [10.793, 0.612, 14.21], [4.272, 1.896, 14.314], [3.423, 6.982, 16.818]]}, "run_times": ["melt and quench of 2 cells with the learned potential PET-MAD, 64 runs (156 atoms): 1,880 to 4,487 s each on 4 vCPUs (AMD EPYC, Intel Xeon).", "r²SCAN relaxation, 124 runs (156 atoms): 123 to 1,184 s each on 16 vCPUs (AMD EPYC, Intel Xeon).", "HSE06 single point, 4 runs (156 atoms): 455 to 1,571 s each on 16 vCPUs (AMD EPYC, Intel Xeon)."]}